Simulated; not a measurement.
{"formula": "RbCrSn2Cl8", "space_group": "P-1", "property": "relaxed structure and formation energy", "method": {"name": "r²SCAN+U+rVV10 (U = 1 eV on Cr)", "program": "dft", "known_error": "On oxides and halides with a U in our tests, it missed measured formation enthalpies by 0.03 eV per atom and volumes by 2% on average. Its competing phases and elements may have used any of our builds. Put on one zero, their energies agreed within 0.13 meV per atom in nine of ten, but about one magnetic run in fifty ended in another state."}, "notes": ["A learned potential took the relaxation's first steps, and DFT finished it. No distortion of lower symmetry was looked for, except any that an order of spins or orbitals brings, so the crystal may be unstable against one.", "The values with spin–orbit coupling rest on a further run, with no atom moved and the spins started along c. All the others leave it out.", "The hull is built from a list of measured and predicted phases of these elements, in the same method. Most of those were relaxed by a learned potential and then loosely by DFT, which in a few left the potential's cell as it was.", "The energies of the metals with a U, and of O₂, F₂ and Cl₂, each have a shift that is fitted to measured formation enthalpies.", "A label such as Cl1 counts that element's sites, in the structure's order.", "The formation energy is relative to bcc Rb, Cr's fitted energy, grey Sn and Cl₂'s fitted energy.", "Our list of phases has no other structure of this formula, so none was compared.", "Its gap is called direct or indirect in the zone of the magnetic cell, which is twice as large as the crystal's primitive cell and folds its bands.", "In our tests on five chlorides and bromides, the gap in r²SCAN with a U was up to 1.5 eV too narrow.", "r²SCAN+U+rVV10 can choose the wrong magnetic order, or give one to a crystal that really has none."], "values": {"formation_energy_eV_per_atom": -1.427, "energy_above_hull_meV_per_atom": 23, "band_gap_eV": 2.03, "gap_is_direct": false, "least_direct_gap_eV": 2.12, "density_g_per_cm3": 3.28, "volume_Å3_per_atom": 27.74, "magnetic_order": "antiferromagnetic", "kind_of_order_is_decided_in_this_method": true, "net_moment_μB_per_formula_unit": 0.0, "formation_energy_with_spin_orbit_eV_per_atom": -1.421, "band_gap_with_spin_orbit_eV": 2.02, "dimensions_of_bonding": 3, "is_polar": false, "nearest_neighbours_Å": {"Cr–Cl": 2.35, "Sn–Cl": 2.56, "Rb–Cl": 3.27}, "neighbours": {"Rb": "12 Cl at 3.27 to 4.08 Å", "Cr": "6 Cl (2 at 2.35, 2 at 2.36 and 2 at 2.39 Å) [CrCl₆ octahedron]", "Sn": "6 Cl at 2.56 to 3.22 Å [1 more Cl at 3.45 Å]", "Cl1": "1 Cr at 2.39 Å, 1 Sn at 2.78 Å (Cr–Cl–Sn 88°) and 2 Rb at 3.72 and 3.77 Å", "Cl2": "1 Cr at 2.36 Å, 1 Sn at 2.82 Å (Cr–Cl–Sn 88°) and 1 Rb at 3.45 Å", "Cl3": "1 Cr at 2.35 Å, 2 Sn at 3.00 and 3.22 Å and 1 Rb at 3.27 Å", "Cl4": "2 Sn at 2.56 and 2.86 Å (103° apart) and 2 Rb at 3.36 and 4.08 Å"}, "shortest_distances_of_other_pairs_Å": {"Cr–Sn": 3.61}, "lowest_mixture_of_other_formulas": [{"formula": "RbSn2Cl5", "space_group": "I4/mcm", "share_of_atoms": 0.667, "formation_energy_eV_per_atom": -1.46, "structure_is_by_analogy": true}, {"formula": "CrCl3", "space_group": "R-3", "share_of_atoms": 0.333, "formation_energy_eV_per_atom": -1.428, "structure_is_from": "the Materials Project"}], "energy_above_that_mixture_meV_per_atom": 23}, "structure": {"cell": {"a": 6.726, "b": 6.428, "c": 8.126, "alpha": 71.44, "beta": 88.44, "gamma": 88.95}, "sites": [["Rb", "1a", 0, 0, 0], ["Cr", "1g", 0, 0.5, 0.5], ["Sn", "2i", 0.4565, 0.4677, 0.2658], ["Cl", "2i", 0.0522, 0.3969, 0.2442], ["Cl", "2i", 0.2415, 0.7724, 0.3865], ["Cl", "2i", 0.2469, 0.2482, 0.6406], ["Cl", "2i", 0.4456, 0.7681, 0.9706]], "relaxed_in": "r²SCAN+U+rVV10 (U = 1 eV on Cr)", "before_relaxation": {"source": "a calculated one from the Alexandria database", "space_group": "P-1", "cell": {"a": 6.976, "b": 7.079, "c": 8.173, "alpha": 71.71, "beta": 86.13, "gamma": 85.8}, "sites": [["Rb", "1a", 0, 0, 0], ["Cr", "1g", 0, 0.5, 0.5], ["Sn", "2i", 0.4551, 0.4795, 0.263], ["Cl", "2i", 0.0768, 0.4023, 0.2484], ["Cl", "2i", 0.2261, 0.7482, 0.3945], ["Cl", "2i", 0.2467, 0.2757, 0.6434], ["Cl", "2i", 0.4431, 0.7599, 0.968]]}}, "notes_on_the_results": {"notes": ["The lowest orders that were compared lie within 1 meV per magnetic atom of each other, so in this method the crystal would order only below about 10 K, if at all, unless other pairs of spins couple more strongly.", "Through its 6 Cl, Cr shares faces with 2 Sn, and corners with 2 Sn. Through its 6 Cl, Sn shares a face with 1 Cr, edges with 2 Sn, and a corner with 1 Cr. That count leaves out Rb.", "Occupations of the d shells' natural orbitals, out of 1 for each spin, with U = 1 eV on Cr: Cr, majority 0.99 × 2, 0.98, 0.38, 0.36 and minority 0.26, 0.25, 0.09, 0.08 × 2."]}, "run_times": {"relaxation_and_ground_state": ["The learned potential PET-OMat, first guess at the structure, which DFT may not use (12 atoms): 10 s on 4 vCPUs (AMD EPYC).", "r²SCAN+U+rVV10 single point, 20 runs (spin-polarised): from 5 s (12 atoms, 24 k-points) to 31 s (24 atoms, 48 k-points, light settings) on 16 vCPUs, summing to 3.9 min.", "r²SCAN+U+rVV10 single point (12 atoms, 36 k-points, light settings): 13 s on 4 vCPUs (Intel Xeon).", "r²SCAN+U+rVV10 relaxation, 5 runs (spin-polarised): from 10 s (12 atoms, 36 k-points, 2 steps) to 44 s (12 atoms, 24 k-points, 12 steps) on 16 vCPUs, summing to 2.4 min.", "r²SCAN+U+rVV10 single point with band energies, 3 runs (24 atoms, spin-polarised): from 11 s (12 k-points, bands at 11 k-points) to 57 s (72 k-points, bands at 53 k-points) on 16 vCPUs (AMD EPYC), summing to 1.9 min.", "r²SCAN+U+rVV10+SOC single point with band energies (24 atoms, 12 k-points, bands at 11 k-points): 35 s on 16 vCPUs (AMD EPYC).", "Together these used 2.4 vCPU-hours."]}}